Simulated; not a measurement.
{"series": "Na in the voids of amorphous W–N", "what_changes": "the share of N", "about": "These values are gathered from the members' own records, and the series may have further members that aren't given here. A pair of members is compared in the methods that have both. The methods disagree on it if two put it in opposite orders, each by more than any stated margin, and it's otherwise too close to tell if one is within that margin. Signs are counted likewise. A percentage is null where the mean size is within the margin. Agreement between methods doesn't show that they're right.", "quantities": [{"quantity": "the mean solution energy of an extra atom that was put into a void, against its element, in eV", "methods_and_checks": ["Plane-wave PAW DFT, on paths that a learned potential proposed, in cells of 100 to 120 atoms that learned potentials quenched. The other methods are single points on them, and PBEsol's and RPBE's are scaled to their own volumes. This missed its check. It rests on three loose measurements of Cu's activation energy, with a mark of 25% on average. The last probably includes the energy of solution, and our mean top over the element is 58% under it. We found no value that we could use for amorphous Ta–N, Ta–Si–N, Ti–Si–N, W–N or a carbide. In 32 scored cases in metallic glasses the same barrier was on average 53% off, and too low in all. So these single hops' barriers and rates shouldn't be taken for those of long-range diffusion. No solution energy was checked. Sites differ, so in nitrides and carbides a case's mean solution energy has a standard error of about 0.24 eV (34% of its typical size), and its mean barrier one of 0.23 eV (18%). In other hosts those are 0.16 eV (26%) and 0.18 eV (16%)."], "members": [{"member": "amorphous W₄N", "note": "Its record has doubts on 1 of 6 places.", "r²SCAN": 2.63, "PBEsol": 2.68, "RPBE": 2.82}, {"member": "amorphous W₂N", "note": "Its record has doubts on 2 of 6 places.", "PBEsol": 0.6, "RPBE": 0.83}, {"member": "amorphous WN", "note": "Its record has doubts on 1 of 6 places.", "RPBE": 0.09}]}, {"quantity": "the mean barrier of the lowest single hop that was found from where it came to rest, in eV", "methods_and_checks": ["Plane-wave PAW DFT, on paths that a learned potential proposed, in cells of 100 to 120 atoms that learned potentials quenched. The other methods are single points on them, and PBEsol's and RPBE's are scaled to their own volumes. This missed its check. It rests on three loose measurements of Cu's activation energy, with a mark of 25% on average. The last probably includes the energy of solution, and our mean top over the element is 58% under it. We found no value that we could use for amorphous Ta–N, Ta–Si–N, Ti–Si–N, W–N or a carbide. In 32 scored cases in metallic glasses the same barrier was on average 53% off, and too low in all. So these single hops' barriers and rates shouldn't be taken for those of long-range diffusion. No solution energy was checked. Sites differ, so in nitrides and carbides a case's mean solution energy has a standard error of about 0.24 eV (34% of its typical size), and its mean barrier one of 0.23 eV (18%). In other hosts those are 0.16 eV (26%) and 0.18 eV (16%)."], "members": [{"member": "amorphous W₄N", "note": "Its record has doubts on 1 of 6 places.", "r²SCAN": 2.3, "PBEsol": 2.32, "RPBE": 2.11}, {"member": "amorphous W₂N", "note": "Its record has doubts on 2 of 6 places.", "PBEsol": 2.22, "RPBE": 2.0}, {"member": "amorphous WN", "note": "Its record has doubts on 1 of 6 places.", "PBEsol": 1.93, "RPBE": 1.84}]}, {"quantity": "the mean energy at that hop's top, against the guest's element, in eV", "methods_and_checks": ["Plane-wave PAW DFT, on paths that a learned potential proposed, in cells of 100 to 120 atoms that learned potentials quenched. The other methods are single points on them, and PBEsol's and RPBE's are scaled to their own volumes. This missed its check. It rests on three loose measurements of Cu's activation energy, with a mark of 25% on average. The last probably includes the energy of solution, and our mean top over the element is 58% under it. We found no value that we could use for amorphous Ta–N, Ta–Si–N, Ti–Si–N, W–N or a carbide. In 32 scored cases in metallic glasses the same barrier was on average 53% off, and too low in all. So these single hops' barriers and rates shouldn't be taken for those of long-range diffusion. No solution energy was checked. Sites differ, so in nitrides and carbides a case's mean solution energy has a standard error of about 0.24 eV (34% of its typical size), and its mean barrier one of 0.23 eV (18%). In other hosts those are 0.16 eV (26%) and 0.18 eV (16%)."], "members": [{"member": "amorphous W₄N", "note": "Its record has doubts on 1 of 6 places.", "r²SCAN": 4.93, "PBEsol": 4.99, "RPBE": 4.93}, {"member": "amorphous W₂N", "note": "Its record has doubts on 2 of 6 places.", "PBEsol": 2.82, "RPBE": 2.83}, {"member": "amorphous WN", "note": "Its record has doubts on 1 of 6 places.", "PBEsol": 1.6, "RPBE": 1.93}]}]}